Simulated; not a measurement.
{"film": "amorphous SiBCN with 8% H", "gas": "NH₃", "bond": "Si–C", "reaction": "Si–C + NH₃ → Si–NH₂ + H–C", "method": "Plane-wave PAW DFT in VASP 6.6.1, at Γ, in fixed periodic cells with one molecule and no spin. The learned potential PET-MAD, with D3(BJ), proposed paths from each bond's roomiest sides, chose the bonds that DFT repeats, and chose the optimiser's steps. r²SCAN+rVV10 converged every minimum and saddle on its own forces at 400 eV, and relaxed down both sides of each saddle. Vibrations, and the energies that an outcome or a doubt quotes, are also at those settings. The other energies are single points at those structures, at 600 eV and with harder PAW datasets for most non-metals, in r²SCAN+rVV10, r²SCAN, rev-vdW-DF2 and PBE0-D3(BJ), of which the last three may prefer other structures. The top and the products were also tried as a triplet and with opposed spins, in r²SCAN+rVV10.", "cells": "The film is modelled by 5 periodic cells, with no surface, which were chosen from 12 for a low energy and a wide gap. Each was built from chosen groups, with no dangling bond, by Wooten, Winer and Weaire's bond switching on our own rough springs, at a chosen 2.3 g/cm³, so its chemistry is assumed, and a deposited film has more defects. The learned potential PET-MAD-S 1.6 then relaxed each, with or without a brief anneal, and kept whichever of 20 or more local disturbances lowered it, and r²SCAN+rVV10 relaxed it to zero stress. Relaxing them broke a few bonds in four of the five, so their gaps and their easiest reactions may be those of defects. This record uses 3 of them, with their atoms relaxed again in VASP.", "atoms_in_a_cell": {"Si": 28, "B": 24, "N": 54, "C": 8, "H": 10}, "check_against_measurements": "These reactions missed our check against the literature, which is thin, and covers only H₂O and H₂ at Si–O, Ge–O, Si–Si and Si–N. With zero-point energies, r²SCAN+rVV10's lowest energies of reaction were 0.5 to 1.6 eV under four measured enthalpies, in silica, a sodium silicate and amorphous silicon, with one sign right. That mean error of 1.1 eV, or 530% of their size, misses both our first mark of 35% and the looser 0.3 eV that replaced it. Looking afterwards, we found each measured value between our lowest and typical ones, so these quickly made cells' most strained bonds are probably weaker than those that such measurements see. Only two of three measured orders were right, as H₂ came out harder to free from silicon than from its nitride. Two barriers met their mark of 25% on average, which says little: H₂'s release from silicon was 36% too high, and SiO₂'s typical barrier for H₂O matched a value that a model only extrapolates from the growth of cracks.", "known_errors": "In 14 such reactions of small molecules, all four functionals put the top too low against CCSD(T), by 0.16 to 0.23 eV on average (12 to 18%). So their agreement doesn't bound the error, and a rate may be 10³ to 10⁴ times too high at 25 °C, though tunnelling would raise the true one. Their energies of reaction were 0.03 to 0.05 eV off (4 to 8%). At 26 bonds in films, none of them a sulphide or selenide, our second DFT code agreed in r²SCAN+rVV10 to about 0.01 eV (1 to 2%). So did a 2×2×2 mesh, but for In₂O₃ and silicon's Si–Si, where it was 0.05 to 0.08 eV higher (3 to 13%). The search can miss the molecule's lowest pose near a bond, which leaves a barrier too low. The rest is by the learned potential. In a cell twice as wide, tops moved by 0.05 eV on average (3%) and products by 0.08 eV (13%), mostly down. The choice of random bonds leaves a typical value unsure by about 0.2 eV (11% of a top, and 27% of an energy of reaction), and a lowest value depends on these cells' few most strained bonds. In eight cases of silicon's compounds with no metal, a search with twice the effort moved no lowest or median top or energy of reaction by over 0.07 eV (7% of their mean size).", "definitions": "The molecule H–Y splits across one of the film's bonds M–X, to give M–Y and X–H. Here M is Si, X is C, and Y is the molecule's N. Energies over the free gas include the strain of making room in a cell of fixed volume, which a surface would spare, and which can outweigh the bonds' own energies in a dense film or for a large molecule. The molecule reacts alone, inside the film. A second molecule, a surface, a charge or a radical can lower the barrier greatly. Other reactions, as where H goes to an atom that isn't bonded to M, weren't searched, and may be easier or end lower. These products too may lie lower once they have moved further apart. The top is the path's highest saddle, and the barrier counts from the lowest minimum found before it, which is usually the intact molecule near the bond or bound to M. Its way through the film to that minimum isn't included, and may be the slower step. The potential also proposed other forms of the molecule and of the products near the path's two ends, and the ways between those and the path weren't followed. The energy of reaction is that of the products' lowest form found. Where the film relaxed lower once the gas was taken away, energies count from that. Rates are for one bond, by harmonic transition-state theory, with no tunnelling or back reaction. Only the molecule, M, X and X's own H vibrate, none more softly than 60 cm⁻¹. A prefactor goes with the barrier as given, and so holds the zero-point term. The rate at 1 bar is the rate once there times the chance that a molecule is there, in equilibrium with an ideal gas, and free energies have each gas at 1 bar. The film needn't last at these temperatures.", "search": "The cells have 52 such bonds. The potential searched 24 at random, and 24 more whose tops or products were their cell's lowest in a quicker look at the rest. At the random ones it found other bonds reacting too or instead at 11, a saddle at 5, products that didn't last at 5 and no path at 3. Those counts aren't DFT's.", "summary_eV": {"the lowest top over the free gas": {"r²SCAN+rVV10": -0.46, "r²SCAN": -0.2, "rev-vdW-DF2": -0.31, "PBE0-D3(BJ)": -0.5, "note": "M and X stay bonded."}, "the barrier at the bond with the lowest top": {"r²SCAN+rVV10": 1.42, "r²SCAN": 1.41, "rev-vdW-DF2": 1.39, "PBE0-D3(BJ)": 1.43, "note": "M and X stay bonded."}, "the lowest energy of reaction": {"r²SCAN+rVV10": -2.55, "r²SCAN": -2.28, "rev-vdW-DF2": -2.43, "PBE0-D3(BJ)": -2.65, "note": "M and X stay bonded."}, "a typical top over the free gas": {"r²SCAN+rVV10": 5.02, "r²SCAN": 5.31, "rev-vdW-DF2": 4.87, "PBE0-D3(BJ)": 4.91, "note": "It's over 3 bonds. The potential found a path of this reaction's own at only 5 of 24 random bonds. M and X stay bonded at 1 of them. A doubt at one of them: The path's stretches weren't all joined by saddles' own descents, so it may have a further hump. "}, "a typical barrier": {"r²SCAN+rVV10": 2.8, "r²SCAN": 2.8, "rev-vdW-DF2": 2.71, "PBE0-D3(BJ)": 2.78, "note": "It's over 3 bonds. The potential found a path of this reaction's own at only 5 of 24 random bonds. M and X stay bonded at 1 of them. A doubt at one of them: The path's stretches weren't all joined by saddles' own descents, so it may have a further hump. "}, "a typical energy of reaction": {"r²SCAN+rVV10": 3.11, "r²SCAN": 3.39, "rev-vdW-DF2": 3.13, "PBE0-D3(BJ)": 2.99, "note": "It's over 3 bonds. The potential found a path of this reaction's own at only 5 of 24 random bonds. M and X stay bonded at 1 of them."}}, "methods_agree_on": {"the sign of the lowest energy of reaction": true, "the sign of a typical energy of reaction": true, "the order of the bonds' tops": true, "the order of their energies of reaction": true}, "bonds": [{"cell": 1, "atoms_M_and_X": [4, 104], "chosen_for": "a low top and low products", "outcome": "The path has one saddle. M and X stay bonded in the products.", "over_the_free_gas_and_the_bare_film_eV": {"before the top": {"r²SCAN+rVV10": -1.88, "r²SCAN": -1.61, "rev-vdW-DF2": -1.7, "PBE0-D3(BJ)": -1.94}, "top": {"r²SCAN+rVV10": -0.46, "r²SCAN": -0.2, "rev-vdW-DF2": -0.31, "PBE0-D3(BJ)": -0.5}, "products": {"r²SCAN+rVV10": -2.55, "r²SCAN": -2.28, "rev-vdW-DF2": -2.43, "PBE0-D3(BJ)": -2.65}}, "barrier_eV": {"r²SCAN+rVV10": 1.42, "r²SCAN": 1.41, "rev-vdW-DF2": 1.39, "PBE0-D3(BJ)": 1.43}, "r²SCAN+rVV10": {"zero-point_energies_to_add_eV": {"before the top": 0.15, "top": -0.02, "products": 0.1}, "top's_imaginary_wavenumber_with_the_rest_of_the_film_held_per_cm": 1493, "bare_film": {"M's_neighbours_Å": "N 1.71, N 1.71, C 1.77", "X's_neighbours_Å": "B 1.42, Si 1.77, Si 1.87", "angles_at_X_from_M_degrees": [110, 117], "distances_Å": {"M–X": 1.77}, "Bader_charges": {"M": 2.78, "X": -2.62}, "gap_at_Γ_eV": {"r²SCAN+rVV10": 2.67, "PBE0-D3(BJ)": 4.09}}, "before the top": {"distances_Å": {"M–X": 1.81, "M–Y": 1.86, "Y–H": 1.03, "X–H": 3.13}, "Bader_charges": {"M": 2.98, "X": -2.65, "Y": -1.49, "H": 0.48}, "Y's_neighbours_Å": "H 1.02, H 1.03, H 1.06, Si 1.86", "gap_at_Γ_eV": {"r²SCAN+rVV10": 2.56, "PBE0-D3(BJ)": 4.01}}, "top": {"distances_Å": {"M–X": 1.9, "M–Y": 1.77, "Y–H": 1.4, "X–H": 1.43}, "Bader_charges": {"M": 3.0, "X": -2.46, "Y": -1.6, "H": 0.36}, "gap_at_Γ_eV": {"r²SCAN+rVV10": 2.6, "PBE0-D3(BJ)": 4.03}}, "products": {"distances_Å": {"M–X": 1.92, "M–Y": 1.72, "Y–H": 2.97, "X–H": 1.11}, "Bader_charges": {"M": 3.0, "X": -2.07, "Y": -1.67, "H": 0.04}, "Y's_neighbours_Å": "H 1.02, H 1.02, Si 1.72", "other_bonds_changed": {"made": {"B–N": 1}}, "gap_at_Γ_eV": {"r²SCAN+rVV10": 2.51, "PBE0-D3(BJ)": 3.91}}, "atoms_about_M_at_the_top_Å": "Si(M) 0.00 0.00 0.00; N -0.91 -0.13 1.46; N 1.37 1.04 0.13; N(Y) -1.16 0.63 -1.18; C(X) -0.06 -1.65 -0.95; H(H) -1.07 -0.74 -1.41; H -0.82 1.16 -1.98; H -2.11 0.88 -0.88; B -0.57 0.69 2.62; B 0.57 -1.54 -2.23; Si 2.17 1.24 -1.46; Si -1.94 -1.53 1.66; Si -0.06 -3.25 0.03; N 1.02 1.54 -2.84; N -1.29 -3.08 1.21; N 1.40 -3.32 0.90; N 0.94 -1.23 -3.48; H -3.55 -0.70 -1.44; N -3.88 0.18 -1.05", "rates": {"25 °C": {"log10_prefactor_per_s": 15.6, "log10_rate_once_there_per_s": -8.3, "log10_rate_at_1_bar_per_s": -8.3, "its_range_over_the_methods": [-8.6, -7.9], "free_energy_of_reaction_eV": -1.98}, "400 °C": {"log10_prefactor_per_s": 14.3, "log10_rate_once_there_per_s": 3.7, "log10_rate_at_1_bar_per_s": 3.7, "its_range_over_the_methods": [3.5, 3.8], "free_energy_of_reaction_eV": -1.32}, "900 °C": {"log10_prefactor_per_s": 13.9, "log10_rate_once_there_per_s": 7.9, "log10_rate_at_1_bar_per_s": 6.7, "its_range_over_the_methods": [5.6, 6.9], "free_energy_of_reaction_eV": -0.5}}}}, {"cell": 1, "atoms_M_and_X": [5, 99], "chosen_for": "being typical", "outcome": "The path has 2 saddles. On the way H rests on another atom than X. The molecule rests on another atom than M, and the barrier includes its move from there, where it may split more easily.", "over_the_free_gas_and_the_bare_film_eV": {"before the top": {"r²SCAN+rVV10": -0.93, "r²SCAN": -0.63, "rev-vdW-DF2": -0.8, "PBE0-D3(BJ)": -0.92}, "top": {"r²SCAN+rVV10": 2.9, "r²SCAN": 3.2, "rev-vdW-DF2": 2.86, "PBE0-D3(BJ)": 2.95}, "products": {"r²SCAN+rVV10": -0.07, "r²SCAN": 0.23, "rev-vdW-DF2": 0.1, "PBE0-D3(BJ)": 0.15}}, "barrier_eV": {"r²SCAN+rVV10": 3.82, "r²SCAN": 3.82, "rev-vdW-DF2": 3.66, "PBE0-D3(BJ)": 3.87}, "r²SCAN+rVV10": {"zero-point_energies_to_add_eV": {"before the top": 0.17, "top": 0.01, "products": 0.1}, "top's_imaginary_wavenumber_with_the_rest_of_the_film_held_per_cm": 948, "each_step's_start,_saddle_and_end_over_the_path's_start,_at_the_search's_settings,_eV": [[-1.79, 2.05, 0.81], [0.81, 1.28, -0.91]], "film_relaxed_lower_by_eV": 0.04, "bare_film": {"M's_neighbours_Å": "N 1.67, N 1.68, N 1.73, C 1.88", "X's_neighbours_Å": "B 1.63, Si 1.88, Si 1.93, Si 2.03", "angles_at_X_from_M_degrees": [77, 99, 115], "distances_Å": {"M–X": 1.88}, "Bader_charges": {"M": 3.05, "X": -2.64}, "gap_at_Γ_eV": {"r²SCAN+rVV10": 2.51, "PBE0-D3(BJ)": 3.95}}, "before the top": {"distances_Å": {"M–X": 1.87, "M–Y": 3.29, "Y–H": 1.03, "X–H": 5.1}, "Bader_charges": {"M": 3.05, "X": -2.65, "Y": -1.42, "H": 0.47}, "Y's_neighbours_Å": "H 1.02, H 1.03, H 1.04, B 1.67", "other_bonds_changed": {"made": {"B–N(Y)": 1}}, "gap_at_Γ_eV": {"r²SCAN+rVV10": 2.68, "PBE0-D3(BJ)": 4.22}}, "top": {"distances_Å": {"M–X": 2.16, "M–Y": 1.88, "Y–H": 1.53, "X–H": 2.93}, "Bader_charges": {"M": 3.04, "X": -2.55, "Y": -1.48, "H": 0.43}, "other_bonds_changed": {"made": {"N–H(H)": 1}}, "gap_at_Γ_eV": {"r²SCAN+rVV10": 2.68, "PBE0-D3(BJ)": 4.16}}, "products": {"distances_Å": {"M–X": 3.26, "M–Y": 1.7, "Y–H": 3.98, "X–H": 1.1}, "Bader_charges": {"M": 3.12, "X": -2.04, "Y": -1.66, "H": 0.05}, "Y's_neighbours_Å": "H 1.01, H 1.02, Si 1.70", "gap_at_Γ_eV": {"r²SCAN+rVV10": 2.63, "PBE0-D3(BJ)": 4.07}}, "atoms_about_M_at_the_top_Å": "Si(M) 0.00 0.00 0.00; N 1.44 -0.10 0.90; N 0.38 -0.85 -1.50; N -1.06 0.88 1.16; N(Y) -1.48 -1.16 0.06; H(H) -1.76 -0.09 -1.01; C(X) 0.35 1.94 -0.88; H -2.15 -1.11 0.82; B -0.80 -0.84 -2.31; H -1.46 -2.11 -0.33; Si -1.13 2.31 0.26; N -1.60 0.45 -2.07; B 1.63 0.91 1.91; H 2.60 0.74 -0.83; B -1.40 0.57 2.41; Si 1.40 -2.20 -1.32; Si -0.24 1.53 -2.64; B 1.84 2.57 -0.93; N 2.98 1.69 -0.76; N -2.66 2.25 -0.58; C -1.18 -1.93 -3.29; Si -3.36 1.16 -1.89; N 2.07 3.94 -1.45; B 0.89 4.79 -1.19", "rates": {"25 °C": {"log10_prefactor_per_s": 15.5, "log10_rate_once_there_per_s": -49.2, "log10_rate_at_1_bar_per_s": -49.2, "its_range_over_the_methods": [-49.9, -46.4], "free_energy_of_reaction_eV": 0.49}, "400 °C": {"log10_prefactor_per_s": 14.2, "log10_rate_once_there_per_s": -14.4, "log10_rate_at_1_bar_per_s": -17.3, "its_range_over_the_methods": [-19.5, -17.0], "free_energy_of_reaction_eV": 1.12}, "900 °C": {"log10_prefactor_per_s": 13.8, "log10_rate_once_there_per_s": -2.6, "log10_rate_at_1_bar_per_s": -7.9, "its_range_over_the_methods": [-9.1, -7.7], "free_energy_of_reaction_eV": 1.91}}}, "doubts": ["Some of these results are doubtful; see the notes after them."], "notes_on_the_results": {"doubts": ["The path's stretches weren't all joined by saddles' own descents, so it may have a further hump."]}}, {"cell": 1, "atoms_M_and_X": [19, 103], "chosen_for": "being typical", "outcome": "The path has one saddle. The barrier counts from another minimum of the molecule's, which lies 0.04 eV under the path's start. The products' lowest form is 0.88 eV under the path's own end.", "over_the_free_gas_and_the_bare_film_eV": {"before the top": {"r²SCAN+rVV10": 8.32, "r²SCAN": 8.63, "rev-vdW-DF2": 8.01, "PBE0-D3(BJ)": 8.02}, "top": {"r²SCAN+rVV10": 8.97, "r²SCAN": 9.27, "rev-vdW-DF2": 8.64, "PBE0-D3(BJ)": 8.75}, "products": {"r²SCAN+rVV10": 6.52, "r²SCAN": 6.78, "rev-vdW-DF2": 6.45, "PBE0-D3(BJ)": 6.1}}, "barrier_eV": {"r²SCAN+rVV10": 0.65, "r²SCAN": 0.65, "rev-vdW-DF2": 0.63, "PBE0-D3(BJ)": 0.73}, "r²SCAN+rVV10": {"zero-point_energies_to_add_eV": {"before the top": 0.27, "top": 0.08, "products": 0.24}, "top's_imaginary_wavenumber_with_the_rest_of_the_film_held_per_cm": 791, "bare_film": {"M's_neighbours_Å": "N 1.68, N 1.71, N 1.73, C 1.82", "X's_neighbours_Å": "B 1.55, B 1.59, Si 1.82, Si 1.90", "angles_at_X_from_M_degrees": [104, 111, 119], "distances_Å": {"M–X": 1.82}, "Bader_charges": {"M": 3.03, "X": -2.74}, "gap_at_Γ_eV": {"r²SCAN+rVV10": 2.67, "PBE0-D3(BJ)": 4.09}}, "before the top": {"distances_Å": {"M–X": 1.96, "M–Y": 1.75, "Y–H": 1.01, "X–H": 3.25}, "Bader_charges": {"M": 3.06, "X": -2.63, "Y": -1.52, "H": 0.46}, "Y's_neighbours_Å": "H 1.01, H 1.01, H 1.02, Si 1.75, Si 2.14", "other_bonds_changed": {"made": {"Si–N(Y)": 1}}, "gap_at_Γ_eV": {"r²SCAN+rVV10": 2.69, "PBE0-D3(BJ)": 4.13}}, "top": {"distances_Å": {"M–X": 2.03, "M–Y": 2.03, "Y–H": 1.24, "X–H": 1.27}, "Bader_charges": {"M": 3.03, "X": -2.51, "Y": -1.58, "H": 0.38}, "other_bonds_changed": {"made": {"Si–N(Y)": 1}}, "gap_at_Γ_eV": {"r²SCAN+rVV10": 2.67, "PBE0-D3(BJ)": 4.07}}, "products": {"distances_Å": {"M–X": 3.01, "M–Y": 1.73, "Y–H": 1.92, "X–H": 1.07}, "Bader_charges": {"M": 3.11, "X": -2.1, "Y": -1.66, "H": 0.04}, "Y's_neighbours_Å": "H 1.01, H 1.02, Si 1.73, Si 1.92", "other_bonds_changed": {"made": {"Si–N(Y)": 1, "B–N": 1}}, "gap_at_Γ_eV": {"r²SCAN+rVV10": 2.71, "PBE0-D3(BJ)": 4.14}}, "atoms_about_M_at_the_top_Å": "Si(M) 0.00 0.00 0.00; N -0.07 1.04 1.31; N 1.31 0.10 -1.11; H(H) -0.43 -1.67 -0.43; N -1.45 0.94 -0.56; N(Y) -1.02 -1.10 -1.36; C(X) -0.04 -1.89 0.76; H -0.78 -0.27 -1.89; B -1.32 1.54 0.68; H -1.85 -0.98 -0.79; B -0.24 -1.62 2.28; Si 1.34 -1.42 -2.11; Si 1.56 1.77 -1.76; B 1.17 -2.75 0.28; H -0.30 1.18 -2.87; N -1.39 -0.84 2.69; Si -2.77 0.74 -1.64; N 1.59 -2.79 -1.09; Si -1.58 -3.22 0.26; N 0.00 -1.70 -3.25; Si -1.69 -2.02 -2.71; N -2.25 -3.01 -1.34; N -2.91 -0.64 -2.68; N 0.51 -2.37 3.24; N 1.58 -3.81 1.15; Si 0.81 -3.95 2.65", "rates": {"25 °C": {"log10_prefactor_per_s": 15.9, "log10_rate_once_there_per_s": 5.0, "log10_rate_at_1_bar_per_s": -148.3, "its_range_over_the_methods": [-153.4, -142.8], "free_energy_of_reaction_eV": 7.24}, "400 °C": {"log10_prefactor_per_s": 14.5, "log10_rate_once_there_per_s": 9.6, "log10_rate_at_1_bar_per_s": -63.6, "its_range_over_the_methods": [-65.9, -61.2], "free_energy_of_reaction_eV": 7.96}, "900 °C": {"log10_prefactor_per_s": 14.1, "log10_rate_once_there_per_s": 11.3, "log10_rate_at_1_bar_per_s": -34.7, "its_range_over_the_methods": [-36.0, -33.3], "free_energy_of_reaction_eV": 8.9}}}}, {"cell": 2, "atoms_M_and_X": [4, 102], "chosen_for": "a low top", "outcome": "The path has one saddle.", "over_the_free_gas_and_the_bare_film_eV": {"before the top": {"r²SCAN+rVV10": -0.83, "r²SCAN": -0.56, "rev-vdW-DF2": -0.7, "PBE0-D3(BJ)": -0.88}, "top": {"r²SCAN+rVV10": 0.4, "r²SCAN": 0.64, "rev-vdW-DF2": 0.65, "PBE0-D3(BJ)": 0.21}, "products": {"r²SCAN+rVV10": -0.58, "r²SCAN": -0.35, "rev-vdW-DF2": -0.23, "PBE0-D3(BJ)": -0.69}}, "barrier_eV": {"r²SCAN+rVV10": 1.22, "r²SCAN": 1.2, "rev-vdW-DF2": 1.34, "PBE0-D3(BJ)": 1.08}, "r²SCAN+rVV10": {"zero-point_energies_to_add_eV": {"before the top": 0.15, "top": 0.08, "products": 0.11}, "top's_imaginary_wavenumber_with_the_rest_of_the_film_held_per_cm": 141, "bare_film": {"M's_neighbours_Å": "N 1.76, N 1.77, N 1.86, C 1.93", "X's_neighbours_Å": "B 1.57, B 1.71, Si 1.93, Si 2.07", "angles_at_X_from_M_degrees": [95, 112, 129], "distances_Å": {"M–X": 1.93}, "Bader_charges": {"M": 2.89, "X": -2.44}, "gap_at_Γ_eV": {"r²SCAN+rVV10": 2.74, "PBE0-D3(BJ)": 4.3}}, "before the top": {"distances_Å": {"M–X": 2.0, "M–Y": 1.96, "Y–H": 1.03, "X–H": 2.91}, "Bader_charges": {"M": 2.96, "X": -2.48, "Y": -1.44, "H": 0.44}, "Y's_neighbours_Å": "H 1.02, H 1.03, H 1.04, Si 1.96", "gap_at_Γ_eV": {"r²SCAN+rVV10": 2.71, "PBE0-D3(BJ)": 4.26}}, "top": {"distances_Å": {"M–X": 3.03, "M–Y": 1.8, "Y–H": 1.11, "X–H": 1.69}, "Bader_charges": {"M": 3.09, "X": -2.45, "Y": -1.55, "H": 0.47}, "gap_at_Γ_eV": {"r²SCAN+rVV10": 2.45, "PBE0-D3(BJ)": 3.89}}, "products": {"distances_Å": {"M–X": 3.06, "M–Y": 1.72, "Y–H": 2.15, "X–H": 1.09}, "Bader_charges": {"M": 3.06, "X": -1.96, "Y": -1.63, "H": -0.01}, "Y's_neighbours_Å": "H 1.02, H 1.02, Si 1.72", "gap_at_Γ_eV": {"r²SCAN+rVV10": 2.71, "PBE0-D3(BJ)": 4.27}}, "atoms_about_M_at_the_top_Å": "Si(M) 0.00 0.00 0.00; N 0.48 -1.63 0.22; N -1.58 0.66 0.24; N 0.19 0.27 -1.72; N(Y) 0.89 0.72 1.39; H(H) 1.86 0.73 0.86; H 0.92 0.08 2.18; H 0.78 1.70 1.68; B 0.75 -2.25 -1.09; Si -2.45 0.10 -1.19; B 0.52 -0.78 -2.66; Si -0.30 1.79 -2.35; N -0.48 2.81 -0.91; Si -1.74 2.43 0.14; C(X) 2.87 0.83 -0.50; Si 3.10 -0.81 -1.40; B 2.64 2.31 -1.01; N 1.59 2.76 -1.97; N 2.80 -1.89 1.86; B 3.73 0.70 0.73; H 0.25 0.53 4.00; N 1.71 3.27 2.03; N 3.85 1.78 1.73; N 4.70 -0.43 0.82; B 3.07 2.77 2.43; N 3.38 3.44 -0.42; N 4.62 -0.55 -2.16; Si 4.70 2.78 0.59", "rates": {"25 °C": {"log10_prefactor_per_s": 13.9, "log10_rate_once_there_per_s": -6.8, "log10_rate_at_1_bar_per_s": -6.8, "its_range_over_the_methods": [-8.8, -4.5], "free_energy_of_reaction_eV": -0.01}, "400 °C": {"log10_prefactor_per_s": 13.2, "log10_rate_once_there_per_s": 4.0, "log10_rate_at_1_bar_per_s": 0.9, "its_range_over_the_methods": [-1.0, 2.3], "free_energy_of_reaction_eV": 0.63}, "900 °C": {"log10_prefactor_per_s": 13.0, "log10_rate_once_there_per_s": 7.7, "log10_rate_at_1_bar_per_s": 2.4, "its_range_over_the_methods": [1.3, 3.2], "free_energy_of_reaction_eV": 1.45}}}}, {"cell": 2, "atoms_M_and_X": [7, 99], "chosen_for": "being typical", "outcome": "The path has one saddle. M and X stay bonded in the products.", "over_the_free_gas_and_the_bare_film_eV": {"before the top": {"r²SCAN+rVV10": -0.73, "r²SCAN": -0.47, "rev-vdW-DF2": -0.71, "PBE0-D3(BJ)": -0.72}, "top": {"r²SCAN+rVV10": 3.2, "r²SCAN": 3.46, "rev-vdW-DF2": 3.12, "PBE0-D3(BJ)": 3.04}, "products": {"r²SCAN+rVV10": 2.89, "r²SCAN": 3.16, "rev-vdW-DF2": 2.85, "PBE0-D3(BJ)": 2.72}}, "barrier_eV": {"r²SCAN+rVV10": 3.93, "r²SCAN": 3.94, "rev-vdW-DF2": 3.82, "PBE0-D3(BJ)": 3.75}, "r²SCAN+rVV10": {"zero-point_energies_to_add_eV": {"before the top": 0.06, "top": 0.01, "products": 0.09}, "top's_imaginary_wavenumber_with_the_rest_of_the_film_held_per_cm": 339, "bare_film": {"M's_neighbours_Å": "N 1.74, N 1.76, C 1.81, C 1.89", "X's_neighbours_Å": "B 1.52, B 1.64, Si 1.81, Si 1.81", "angles_at_X_from_M_degrees": [81, 104, 132], "distances_Å": {"M–X": 1.81}, "Bader_charges": {"M": 2.94, "X": -2.72}, "gap_at_Γ_eV": {"r²SCAN+rVV10": 2.74, "PBE0-D3(BJ)": 4.3}}, "before the top": {"distances_Å": {"M–X": 1.81, "M–Y": 4.39, "Y–H": 1.02, "X–H": 3.37}, "Bader_charges": {"M": 2.94, "X": -2.72, "Y": -1.22, "H": 0.43}, "Y's_neighbours_Å": "H 1.02, H 1.02, H 1.02", "gap_at_Γ_eV": {"r²SCAN+rVV10": 2.72, "PBE0-D3(BJ)": 4.28}}, "top": {"distances_Å": {"M–X": 1.95, "M–Y": 1.94, "Y–H": 1.59, "X–H": 1.15}, "Bader_charges": {"M": 2.97, "X": -2.39, "Y": -1.44, "H": 0.25}, "other_bonds_changed": {"made": {"B–N": 1}}, "gap_at_Γ_eV": {"r²SCAN+rVV10": 2.47, "PBE0-D3(BJ)": 4.05}}, "products": {"distances_Å": {"M–X": 2.02, "M–Y": 1.82, "Y–H": 2.2, "X–H": 1.11}, "Bader_charges": {"M": 2.97, "X": -2.27, "Y": -1.5, "H": 0.11}, "Y's_neighbours_Å": "H 1.01, H 1.01, Si 1.82", "other_bonds_changed": {"made": {"Si(M)–N": 1, "Si(M)–H(H)": 1, "B–N": 1}}, "gap_at_Γ_eV": {"r²SCAN+rVV10": 2.63, "PBE0-D3(BJ)": 4.18}}, "atoms_about_M_at_the_top_Å": "Si(M) 0.00 0.00 0.00; N -0.47 -0.82 -1.48; H(H) 1.13 1.36 0.43; N 1.42 -0.91 0.71; N(Y) 0.98 1.22 -1.15; C(X) 0.33 1.46 1.25; C -1.41 -0.40 1.44; N -1.73 1.52 -0.38; B -0.88 2.22 0.66; B -0.52 0.53 2.39; B 2.40 -0.64 -0.34; H 0.56 2.14 -1.27; H 1.22 0.88 -2.08; Si 0.65 -2.09 -1.73; H 0.06 -2.77 0.40; Si -2.78 0.39 0.65; Si -2.08 -0.74 -1.92; N 2.23 -1.45 -1.53; N 3.47 0.38 -0.37; Si 1.72 2.21 2.14; N -1.24 3.31 1.44; C 2.50 0.48 2.96; N -0.88 1.48 3.60; B 3.79 1.59 0.36; N 3.18 2.58 1.27; Si -0.92 3.16 3.16", "rates": {"25 °C": {"log10_prefactor_per_s": 11.9, "log10_rate_once_there_per_s": -54.5, "log10_rate_at_1_bar_per_s": -54.5, "its_range_over_the_methods": [-54.7, -51.6], "free_energy_of_reaction_eV": 3.44}, "400 °C": {"log10_prefactor_per_s": 11.1, "log10_rate_once_there_per_s": -18.3, "log10_rate_at_1_bar_per_s": -19.3, "its_range_over_the_methods": [-21.2, -18.1], "free_energy_of_reaction_eV": 4.06}, "900 °C": {"log10_prefactor_per_s": 10.8, "log10_rate_once_there_per_s": -6.0, "log10_rate_at_1_bar_per_s": -8.9, "its_range_over_the_methods": [-10.0, -8.2], "free_energy_of_reaction_eV": 4.85}}}}, {"cell": 2, "atoms_M_and_X": [14, 98], "chosen_for": "being typical", "no_result": "r²SCAN+rVV10 gave no result here. Other bonds reacted."}], "run_times": ["r²SCAN+rVV10 relaxation of the film alone, in VASP, 3 runs (124 atoms): 231 to 258 s each on 16 vCPUs (AMD EPYC, Intel Xeon).", "a search for the reaction's paths with the learned potential PET-MAD and D3(BJ), 3 runs (128 atoms): 7,253 to 10,640 s each on 8 vCPUs (AMD EPYC).", "r²SCAN+rVV10 search for the saddle and its two sides, in VASP, with the learned potential PET-MAD choosing the steps, 6 runs (128 atoms): 1,200 to 8,054 s each on 16 vCPUs (AMD EPYC, Intel Xeon).", "r²SCAN+rVV10 relaxation of the products, in VASP, with the learned potential PET-MAD choosing the steps, 6 runs (128 atoms): 193 to 520 s each on 16 vCPUs (AMD EPYC, Intel Xeon).", "single points in r²SCAN+rVV10, then rev-vdW-DF2, then r²SCAN, then PBE0-D3(BJ), in VASP, 19 runs (4 to 128 atoms): 165 to 1,537 s each on 16 vCPUs (AMD EPYC, Intel Xeon).", "r²SCAN+rVV10 vibrations of the reacting atoms, by finite differences, in VASP, 20 runs (124 to 128 atoms): 529 to 2,535 s each on 16 vCPUs (AMD EPYC, Intel Xeon).", "r²SCAN+rVV10 single points with no spin, opposed spins and as a triplet, in VASP, 10 runs (128 atoms): 376 to 767 s each on 16 vCPUs (AMD EPYC, Intel Xeon).", "r²SCAN+rVV10 relaxation of the film once the gas is taken out, in VASP, with the learned potential PET-MAD choosing the steps, 6 runs (124 atoms): 202 to 390 s each on 16 vCPUs (AMD EPYC, Intel Xeon).", "r²SCAN+rVV10 relaxation and vibrations of the free gas, in VASP (4 atoms): 650 s on 16 vCPUs (Intel Xeon)."]}